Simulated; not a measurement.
{"formula": "Gd7YO12", "space_group": "I2_12_12_1", "property": "lattice thermal conductivity", "of": {"temperature_K": 300}, "method": {"name": "the phonons' Boltzmann equation with three-phonon, four-phonon and isotope scattering but none by spins, and wave-like tunnelling between branches, on forces from r²SCAN", "program": "The DFT code, phono3py 4.13 and FourPhonon 1.3, with our own scripts for the force constants", "known_error": "In our test of r²SCAN near 300 K on 44 crystals that are bonded in three dimensions, it lay typically 13% above single crystals' measured values and 50% above polycrystals', and one in ten was off by a factor of 2. None of those was a metal or a magnet, or held hydrogen."}, "notes": ["Gd and Y are ordered here on sites with like surroundings, over which a real sample may mix them at random. The conductivity is the ordered model's. Scattering by disorder is left out, so the disordered alloy's may be several times lower, above all where it mixes unlike masses.", "The conductivity is a mean over directions, for the perfect lattice as it is at 0 K, whether or not that survives to this temperature.", "The force constants were fitted to the forces in 70 randomly displaced supercells, with Born charges found by perturbation theory with PBEsol, on the crystal as relaxed in that.", "The forces are those of the ferrimagnetic state that was calculated, at 0 K. Heat that the spins carry is left out, and so is their scattering of phonons. That scattering would lower the lattice's part, above all where the spins are disordered. In our test at 300 K, MnF₂, MnO and MnTe, and NiO and Fe₂O₃ with a U, came out at 0.7 to 1.4 times their measured conductivities, but Cr₂O₃ at 3.4 times.", "The strongest bonds set the cubic forces' share, which says little of a loosely held atom.", "The carriers' medians are weighted by the heat that each mode carries, and that of the free path needn't be the product of the other two. These medians follow whichever modes still carry the heat, so more scattering can raise them.", "Branches are counted from the lowest at each wavevector.", "The phonons' mesh has 250 wavevectors, and a listed mode's share of the heat is that of all its equivalent wavevectors together. The modes nearest Γ also stand for the longer waves that the mesh misses, so their shares, and those of the lowest frequencies, depend on the mesh.", "Tunnelling between branches is in the conductivity, and is left out of the shares of the heat and of the medians.", "An element's sites are numbered in the order in which the structure lists them.", "The heat capacity and the diffusivity too are the vibrations' alone.", "Wavevectors q are in the reciprocal axes of the conventional cell.", "The remaining notes are on the crystal's structure and ground state.", "The gap in r²SCAN is typically 20 to 30% too narrow, by our tests.", "r²SCAN can choose the wrong magnetic order, or give one to a crystal that really has none."], "caution": "The crystal's structure or ground state is in some doubt; see the notes after the results.", "structure": {"cell": {"a": 10.778, "b": 10.773, "c": 10.782}, "sites": [["Gd", "4a", 0.2183, 0, 0.25], ["Gd", "4a", 0.7194, 0, 0.25], ["Gd", "4b", 0.25, 0.7814, 0], ["Gd", "4c", 0, 0.25, 0.2177], ["Gd", "4c", 0, 0.25, 0.7192], ["Gd", "8d", 0.0003, 0.0013, 0.9992], ["Y", "4b", 0.25, 0.2821, 0], ["O", "8d", 0.0988, 0.1401, 0.3707], ["O", "8d", 0.1013, 0.3574, 0.8716], ["O", "8d", 0.1293, 0.0992, 0.6412], ["O", "8d", 0.1298, 0.4003, 0.1392], ["O", "8d", 0.1407, 0.3711, 0.5994], ["O", "8d", 0.1423, 0.131, 0.098]], "relaxed_in": "r²SCAN", "starting_structure": "a guess, made by putting other elements into another crystal's structure, and relaxing or resizing it with learned potentials"}, "values": {"conductivity_W_per_m_K": 9.1, "conductivity_by_axis_W_per_m_K": {"a": 9.2, "b": 9.2, "c": 9.0}, "isotopically_pure_conductivity_W_per_m_K": 9.2, "conductivity_in_100_nm_grains_W_per_m_K": 4.2, "conductivity_by_axis_within_one_100_nm_grain_W_per_m_K": {"a": 4.3, "b": 4.3, "c": 4.2}, "frequency_below_which_heat_is_carried_in_100_nm_grains_cm-1": {"50%": 59, "90%": 130}, "percent_of_heat_by_the_lowest_three_branches_in_100_nm_grains": 58, "lattice_thermal_diffusivity_mm2_per_s": 4.2, "isochoric_heat_capacity_MJ_per_m3_K": 2.2, "heat_carriers": {"median_free_path_nm": 150, "median_speed_km_per_s": 2.7, "median_lifetime_ps": 48, "percent_of_heat_capacity_that_carries_half_the_heat": 0.43}, "frequency_below_which_heat_is_carried_cm-1": {"50%": 45, "90%": 92}, "percent_of_heat_by_frequency_cm-1": {"0 to 40": 40, "40 to 60": 33, "60 to 80": 13, "80 to 100": 6, "100 to 120": 3, "120 to 140": 2, "over 140": 3}, "percent_of_heat_by_branch": {"1": 28, "2": 24, "3": 26, "4": 4, "5": 1, "6": 3, "7 to 120": 14}, "modes_that_carry_the_most_heat": [{"branch": 3, "at": "q = (0, 0, 1/5)", "equivalent_wavevectors": 2, "frequency_cm-1": 33, "speed_km_per_s": 5.2, "lifetime_ps": 110, "percent_of_heat": 3.5}, {"branch": 3, "at": "q = (1/5, 0, 0)", "equivalent_wavevectors": 2, "frequency_cm-1": 33, "speed_km_per_s": 5.3, "lifetime_ps": 110, "percent_of_heat": 3.5}, {"branch": 3, "at": "q = (0, 1/5, 0)", "equivalent_wavevectors": 2, "frequency_cm-1": 33, "speed_km_per_s": 5.3, "lifetime_ps": 110, "percent_of_heat": 3.4}, {"branch": 3, "at": "q = (1/5, 1/5, 1/5)", "equivalent_wavevectors": 8, "frequency_cm-1": 59, "speed_km_per_s": 5.3, "lifetime_ps": 30, "percent_of_heat": 2.9}, {"branch": 3, "at": "q = (1/5, 1/5, 0)", "equivalent_wavevectors": 4, "frequency_cm-1": 48, "speed_km_per_s": 5.3, "lifetime_ps": 51, "percent_of_heat": 2.7}, {"branch": 3, "at": "q = (1/5, 0, 1/5)", "equivalent_wavevectors": 4, "frequency_cm-1": 48, "speed_km_per_s": 5.3, "lifetime_ps": 50, "percent_of_heat": 2.7}, {"branch": 3, "at": "q = (0, 1/5, 1/5)", "equivalent_wavevectors": 4, "frequency_cm-1": 48, "speed_km_per_s": 5.3, "lifetime_ps": 48, "percent_of_heat": 2.6}, {"branch": 1, "at": "q = (1/5, 1/5, 1/5)", "equivalent_wavevectors": 8, "frequency_cm-1": 29, "speed_km_per_s": 2.6, "lifetime_ps": 91, "percent_of_heat": 2.1}], "heat_capacity_weighted_anharmonic_linewidth_percent_of_frequency": 1.5, "cubic_forces_at_classical_thermal_displacements_percent_of_harmonic": 15, "four_phonon_percent_of_heat_carrying_phonons_scattering": 2, "tunnelling_percent_of_conductivity": 6}, "ground_state": {"method": "r²SCAN", "program": "dft", "energy_above_hull_meV_per_atom": 1, "magnetic_order": "ferrimagnetic", "kind_of_order_is_decided_in_this_method": false}, "notes_on_the_results": {"notes": ["The conductivity would be 2% higher without four-phonon scattering, and unchanged in the relaxation-time approximation.", "Our own correction for the longest sound waves, which phono3py's mesh samples poorly, gives 16% of the conductivity.", "The grains' walls are taken to scatter every phonon. The conductivity in grains includes 0.59 W/(m K) of tunnelling, which was calculated again with the walls' scattering added to the modes' widths. The values by axis within one grain include tunnelling.", "Tunnelling isn't calculated again for the mean values without four-phonon scattering and with one isotope of each element, but is held at 0.58 W/(m K).", "By the fitted force constants, the lowest optical mode at Γ is 80 cm⁻¹, with 95% of its kinetic energy on Gd (72% on Gd6); and the lowest mode of the waves that double the cell, at q = (0, 1/2, 1/2), is 52 cm⁻¹, with 90% of its kinetic energy on Gd (26% on Gd6 and 21% on Gd3) and 10% on O. A mode can be low because its atoms are heavy, so these shares needn't show which atom is held most loosely.", "A separate calculation of its harmonic spectrum, by frozen waves, found no imaginary mode at its own wavevectors.", "The remaining notes are on the crystal's structure and ground state.", "The magnetic order is undecided, since the lowest states are too close to rank with confidence."]}, "run_times": {"this_property": ["Drawing of randomly displaced supercells: 6 s on 4 vCPUs (AMD EPYC).", "r²SCAN single point, 74 runs (spin-polarised): from 44 s (120 atoms, 2 k-points) to 4.6 min (200 atoms, 4 k-points) on 16 vCPUs, summing to 2.6 h.", "PBEsol single point, 2 runs (40 atoms, spin-polarised): 32 s (3×3×3 k-mesh) and 61 s (72 k-points) on 16 vCPUs (AMD EPYC).", "PBEsol relaxation (40 atoms, 3×3×3 k-mesh, spin-polarised, 6 steps): 45 s on 16 vCPUs (AMD EPYC).", "PBEsol single point with band energies, 2 runs (40 atoms, 72 k-points, spin-polarised): 79 s (bands at 8 k-points) and 2.1 min (bands at 38 k-points) on 16 vCPUs (AMD EPYC).", "PBEsol DFPT permittivity and Born charges with their ground state (40 atoms, 3×3×3 k-mesh, further k-points of its own for the field's response, spin-polarised): 3.2 min on 16 vCPUs (AMD EPYC).", "phono3py and FourPhonon, phonon Boltzmann transport with three-phonon scattering and randomly sampled four-phonon processes, after a fit of force constants to given forces (40 atoms, 250 three-phonon q-points): 19 min on 16 vCPUs (Intel Xeon).", "Together these used 50 vCPU-hours."]}}